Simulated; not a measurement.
{"formula": "MnCoRuGa", "space_group": "F-43m", "property": "magnetic moments under pressure", "method": {"name": "r²SCAN, from cells of slightly less and more volume with the shape and atoms relaxed, at 0 K", "program": "dft", "known_error": "In our tests of r²SCAN on three strongly magnetic metals, the net moment's fall with pressure was within 12% of the measured one in two of them, but three times too small in YFe₂, and in 29 crystals whose d ln m/d ln V was 1 or more, another meta-GGA found no magnetic order in half, and typically differed by a factor of two in the rest."}, "notes": ["The remaining notes are on the crystal's structure and ground state.", "r²SCAN puts the magnetic metals Cr, Fe and Co too low in energy beside many of their compounds, so one that has been made can seem unstable, most of all where that element is among its competing phases.", "r²SCAN can give a metal moments that are too large, or that the real one lacks, and can choose the wrong order."], "caution": "The crystal's structure or ground state is in some doubt; see the notes after the results.", "values": {"log_moment_slope_with_log_volume": 1.08, "hydrostatic_bulk_modulus_GPa": 183}, "structure": {"cell": {"a": 5.878}, "sites": [["Mn", "4a", 0, 0, 0], ["Co", "4c", 0.25, 0.25, 0.25], ["Ru", "4d", 0.75, 0.75, 0.75], ["Ga", "4b", 0.5, 0.5, 0.5]], "relaxed_in": "r²SCAN", "starting_structure": "a calculated one from the Open Quantum Materials Database"}, "ground_state": {"method": "r²SCAN", "program": "dft", "energy_above_hull_meV_per_atom": 23, "magnetic_order": "antiferromagnetic"}, "notes_on_the_results": {"notes": ["With 2% less and more volume (steps of 0.02 in ln V), and the shape and atoms relaxed, in the same magnetic order, the pressure changes by +3.86 and −3.48 GPa, which is a bulk modulus of 183 GPa.", "The integral of the spin density's size, which is 1.32 μB per atom, changes by −2.16% when squeezed and by +2.14% when stretched, so d ln m/d ln V is 1.08.", "The remaining notes are on the crystal's structure and ground state.", "In its magnetic order, a distortion strains the crystal by up to 1.0% and shifts atoms by up to 0.04 Å, which is averaged out in the structure that is given."]}, "run_times": {"this_property": ["r²SCAN relaxation in a fixed cell, 5 runs (8 atoms, 864 k-points, spin-polarised): from 11 s (1 step) to 36 s (4 steps) on 16 vCPUs, summing to 1.7 min."]}}